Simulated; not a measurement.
{"formula": "K2TiF6", "space_group": "P6_3mc", "property": "elastic stiffness", "method": {"name": "r²SCAN, from the stresses under strains of about 1% with the atoms relaxed, at 0 K", "program": "dft", "known_error": "In our tests of r²SCAN on semiconductors and insulators without moments, the bulk modulus was typically 6% from the measured one (167 crystals), and the shear modulus 4%, mostly too high (57)."}, "notes": ["The constants are the independent ones, in Voigt's notation, with x along a and y in the plane of a and b.", "The first three moduli are a polycrystal's, as Hill's means of Reuss's and Voigt's bounds, and they give the sound speeds and the Debye temperature. The hydrostatic bulk modulus is a single crystal's, in the limit of zero pressure. The minimum conductivity is Cahill's estimate of what vibrations alone would carry in the same solid fully disordered, at high temperature, and isn't the crystal's.", "An elastically stable crystal can still have unstable vibrations.", "The remaining notes are on the crystal's structure and ground state.", "The gap of a halide in r²SCAN is typically 25 to 35% too narrow, by our tests."], "structure": {"cell": {"a": 5.784, "c": 9.248}, "sites": [["K", "2a", 0, 0, 0], ["K", "2b", "1/3", "2/3", 0.2263], ["Ti", "2b", "1/3", "2/3", 0.8389], ["F", "6c", 0.1758, 0.8242, 0.731], ["F", "6c", 0.4837, 0.5163, 0.9595]], "relaxed_in": "r²SCAN", "starting_structure": "a calculated one from the Materials Cloud three-dimensional crystals database, as copied in the data set Massive Atomic Diversity"}, "values": {"bulk_modulus_GPa": 27.5, "shear_modulus_GPa": 14.4, "young_modulus_GPa": 36.7, "poisson_ratio": 0.28, "elastically_stable": true, "elastic_constants_GPa": {"C11": 48.7, "C12": 18.2, "C13": 17.9, "C33": 42.6, "C44": 14.0}, "density_g_per_cm3": 2.98, "hydrostatic_bulk_modulus_GPa": 27.4, "bulk_modulus_bounds_GPa": [27.4, 27.6], "shear_modulus_bounds_GPa": [14.3, 14.4], "universal_anisotropy_index": 0.03, "bulk_over_shear_modulus": 1.91, "young_moduli_along_x_y_z_GPa": [38.4, 38.4, 33.0], "linear_compressibilities_along_x_y_z_per_TPa": [11.2, 11.2, 14.1], "longitudinal_sound_speed_km_per_s": 3.96, "transverse_sound_speed_km_per_s": 2.2, "mean_sound_speed_km_per_s": 2.45, "debye_temperature_K": 296, "minimum_lattice_thermal_conductivity_W_per_m_K": 0.77}, "measured": ["Measured on K2TiF6 (P-3m1): density 3.012 g/cm³ (relative density).", "Measured on K2TiF6 (trigonal, P-3m1): density 3.012 g/cm³."], "ground_state": {"method": "r²SCAN", "program": "dft", "energy_above_hull_meV_per_atom": 11, "magnetic_order": "none"}, "notes_on_the_results": {"notes": ["The remaining notes are on the crystal's structure and ground state.", "The crystal lies 11 meV per atom above another structure of this formula, a measured one (COD 2310962) in space group P-3m1."]}, "run_times": {"this_property": ["r²SCAN relaxation in a fixed cell for the elastic constants, 5 runs (18 atoms, 100 k-points): from 10 s (2 steps) to 25 s (6 steps) on 16 vCPUs (AMD EPYC), summing to 79 s."]}}